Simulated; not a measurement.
{"formula": "SrIrO3", "space_group": "R-3c", "property": "band gap", "method": {"name": "HSE06, without phonons or spin–orbit coupling", "program": "dft", "known_error": "In our one test on a magnet of a 4d or 5d metal HSE06's gap was about 2 eV wider than the measured one, and in 44 magnetic insulators of 3d metals it missed by 0.7 eV on average."}, "notes": ["The least direct gap is taken within one spin.", "HSE06's band edges were sought on its k-mesh, at points where the ground state's bands lie at or near their edges, and where its own levels pointed to a narrower gap. So a place that symmetry doesn't fix is usually taken from those bands, and is only rough.", "HSE06 with spin–orbit coupling isn't set up here for magnets.", "Spin–orbit coupling, which is left out, may change this gap.", "An atomic sphere holds only a third to three quarters of a 4d or 5d ion's spin.", "Coordinates of k are in the reciprocal axes of the conventional cell.", "The remaining notes are on the crystal's structure and ground state.", "Without a U, r²SCAN can turn an insulating oxide or halide with moments into a metal.", "The magnetic orders were compared without spin–orbit coupling, which is strong on Ir, and can change which is lowest.", "r²SCAN can give a metal moments that are too large, or that the real one lacks, and can choose the wrong order."], "caution": "Some of these results are doubtful; see the notes after them.", "structure": {"cell": {"a": 5.671, "c": 13.228}, "sites": [["Sr", "6a", 0, 0, 0.25], ["Ir", "6b", 0, 0, 0], ["O", "18e", 0.4272, 0, 0.25]], "relaxed_in": "r²SCAN", "starting_structure": "a calculated one from the Open Quantum Materials Database"}, "values": {"band_gap_eV": 0.49, "gap_type": "indirect", "valence_top_at": "zone-boundary point k = (0, 0.5, 1)", "conduction_bottom_at": "zone-boundary point k = (0.5, 0, 0.5)", "least_direct_gap_eV": 0.59, "least_direct_gap_at": "near k = (0.11, 0.11, 0)", "band_gap_with_spin_orbit_eV": null, "sizes_of_the_largest_moments_within_atomic_spheres_μB": {"Ir": 0.5, "O": 0.11}}, "measured": ["Measured on SrIrO3 (Pnma): band gap 0 eV (a metal, no gap)."], "ground_state": {"method": "r²SCAN", "program": "dft", "energy_above_hull_meV_per_atom": 57, "band_gap_eV": 0.0, "band_gap_with_spin_orbit_eV": 0.0, "magnetic_order": "ferromagnetic"}, "notes_on_the_results": {"notes": ["Both edges belong to the minority spin.", "HSE06's state is the lower of two that were found with the d or f orbitals filled differently, by 6 meV per atom.", "HSE06 can hold up moments and open a false gap in a compound of a 4d or 5d metal that is really a metal, as many ruthenates and molybdates are.", "The remaining notes are on the crystal's structure and ground state.", "The crystal lies 57 meV per atom above another structure of this formula, one built by analogy with a form of CaIrO₃, in space group Cmcm.", "Another structure of this formula, one from the Materials Project in space group C2/c, lies 21 meV per atom below the crystal.", "The Ir ions lie on a symmetry axis and, by a rough count from the net moment, may have their d level partly filled. Uniform strains that split it led to no clearly lower state, but no run started from a Jahn–Teller distortion that alternates from ion to ion. So r²SCAN could have missed a gap that needs such a distortion, or an order of the orbitals or charges.", "Spin–orbit coupling takes the ground state's largest spin moment from 0.47 to 0.25 μB."]}, "run_times": {"this_property": ["HSE06 single point with band energies, 7 runs (10 atoms, 5×5×5 k-mesh, spin-polarised): from 39 s (bands at 10 k-points) to 67 s (bands at 15 k-points) on 16 vCPUs (AMD EPYC), summing to 6.5 min.", "PBEsol+U single point, 6 runs (10 atoms, 3×3×3 k-mesh, spin-polarised): 6 to 7 s each on 4 vCPUs (AMD EPYC), summing to 41 s.", "PBEsol+U search for the lowest filling of the orbitals (10 atoms, 3×3×3 k-mesh, spin-polarised, light settings): 56 s on 4 vCPUs (AMD EPYC).", "Together these used 1.8 vCPU-hours."]}}